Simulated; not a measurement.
{"formula": "Sr4SnS5", "space_group": "I4", "property": "electronic permittivity and Born charges", "method": {"name": "HSE06 perturbation theory, with the ions held, on the structure from r²SCAN+rVV10", "program": "dft", "known_error": "In our tests of HSE06 on 19 crystals without moments, the electronic permittivity was typically 2% from the measured one, and at worst 35% too low."}, "notes": ["The indices and the reflectance, at normal incidence, hold well below the gap and above the vibrations, and the polarisability is by Clausius and Mossotti's relation. A single permittivity is a mean over directions, and the single index and the reflectance follow from the mean electronic permittivity. The principal indices are listed lowest first, and the birefringence is their spread.", "Tensors have x along a and y in the plane of a and b, and a Born tensor is that of the atom at its site's listed position, with a row for each direction of the field. An element's sites are numbered in the structure's order.", "The structure's stability wasn't tested in HSE06.", "The values leave out spin–orbit coupling.", "The remaining notes are on the crystal's structure and ground state.", "The gap in r²SCAN+rVV10 is typically 20 to 30% too narrow, by our tests."], "caution": "Some of these results are doubtful; see the notes after them.", "values": {"electronic_permittivity": 5.27, "refractive_index": 2.3, "principal_refractive_indices": [2.273, 2.273, 2.34], "birefringence": 0.067, "reflectance_below_the_gap": 0.155, "electronic_polarisability_Å3_per_formula_unit": 37.8, "electronic_permittivity_tensor": [[5.17, 0, 0], [0, 5.17, 0], [0, 0, 5.48]], "born_charges_e": [{"site": "Sr", "mean": 2.4, "tensor": [[2.57, 0.06, -0.02], [0.06, 2.22, -0.05], [-0.07, -0.21, 2.41]]}, {"site": "Sn", "mean": 3.34, "tensor": [[3.55, -0.03, 0], [0.03, 3.55, 0], [0, 0, 2.92]]}, {"site": "S1", "mean": -2.62, "tensor": [[-1.99, 0.08, 0], [-0.08, -1.99, 0], [0, 0, -3.88]]}, {"site": "S2", "mean": -2.58, "tensor": [[-2.42, -0.32, 0.01], [-0.29, -3.15, 0.03], [-0.06, -0.17, -2.17]]}]}, "structure": {"cell": {"a": 9.461, "c": 6.015}, "sites": [["Sr", "8c", 0.1014, 0.2993, 0], ["Sn", "2a", 0, 0, 0.4887], ["S", "2a", 0, 0, 0.0578], ["S", "8c", 0.0999, 0.3, 0.4983]], "relaxed_in": "r²SCAN+rVV10", "starting_structure": "a calculated one from the Alexandria database"}, "ground_state": {"method": "r²SCAN+rVV10", "program": "dft", "energy_above_hull_meV_per_atom": 24, "magnetic_order": "none"}, "notes_on_the_results": {"notes": ["Those differ slightly, which adds to the error of any difference between the runs, and can by itself fail a check.", "The field's k-mesh was a little too coarse. So HSE06's response is corrected by two thirds of the change that r²SCAN shows from that mesh to a converged one, since HSE06's electronic permittivity changed by about that share in our tests. Uncorrected, the mean electronic permittivity is 5.19."]}, "run_times": {"this_property": ["HSE06 single point (10 atoms, 3×3×3 k-mesh): 16 s on 16 vCPUs (Intel Xeon).", "HSE06 DFPT permittivity and Born charges with their ground state (10 atoms, 3×3×3 k-mesh): 15 min on 16 vCPUs (Intel Xeon).", "r²SCAN DFPT permittivity and Born charges with their ground state (10 atoms, 3×3×3 k-mesh): 2.5 min on 4 vCPUs (Intel Xeon).", "r²SCAN DFPT permittivity and Born charges with their ground state (10 atoms, 48 k-points, 192-point k-mesh for the density and further k-points of its own for the field's response): 54 s on 16 vCPUs (AMD EPYC).", "Together these used 4.5 vCPU-hours."]}}